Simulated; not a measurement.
{"formula": "MnFe5", "space_group": "Amm2", "property": "magnetocrystalline anisotropy and orbital moments", "method": {"name": "r²SCAN with spin–orbit coupling, in the projected form, by second variation, summed by tetrahedra", "program": "dft", "known_error": "On 20 ferromagnetic metals in our tests, given their measured structures and orders, it had the measured easy direction for 16 and the anisotropy constant within a factor of two for 10, but another order can reverse its sign. r²SCAN has no unique form for spins that can tilt. On 60 random magnets with small cells, in the DFT code but with smearing, older PAW data and coarser k-meshes, the spin–orbit part in its multicollinear form, which we trust less, differed from the projected form's by a median of 21%, and had the other sign for 6. In the projected form, second variation came within 10% of self-consistent runs for 56 of the 58 of those that had both."}, "notes": ["The anisotropy is for 0 K, and includes the dipolar energy. We haven't tested the orbital moments against measurements.", "An element's sites are numbered as they come in the structure.", "The remaining notes are on the crystal's structure and ground state.", "r²SCAN puts the magnetic metals Cr, Fe and Co too low in energy beside many of their compounds, so one that has been made can seem unstable, most of all where that element is among its competing phases.", "r²SCAN can give a metal moments that are too large, or that the real one lacks, and can choose the wrong order."], "caution": "Some of these results are doubtful; see the notes after them.", "values": {"anisotropy_constant_MJ_per_m3": 0.027, "anisotropy_energy_meV_per_magnetic_atom": 0.0021, "easy_axis": "a", "hard_axis": "b", "direction_is_clear_of_the_k_point_error": false, "spin_magnetisation_T": 2.75, "orbital_moments_μB": {"spins along a": {"Mn": 0.002, "Fe1": 0.046, "Fe2": 0.049, "Fe3": 0.05, "Fe4": 0.052, "Fe5": 0.05}, "spins along c": {"Mn": 0.001, "Fe1": 0.048, "Fe2": 0.051, "Fe3": 0.048, "Fe4": 0.044, "Fe5": 0.049}}}, "structure": {"cell": {"a": 4.294, "b": 2.462, "c": 14.309}, "sites": [["Mn", "2a", 0, 0, 0], ["Fe", "2a", 0, 0, 0.3348], ["Fe", "2a", 0, 0, 0.6704], ["Fe", "2b", 0.5, 0, 0.0959], ["Fe", "2b", 0.5, 0, 0.4254], ["Fe", "2b", 0.5, 0, 0.7607]], "relaxed_in": "r²SCAN", "starting_structure": "a calculated one from the Alexandria database"}, "ground_state": {"method": "r²SCAN", "program": "dft", "energy_above_hull_meV_per_atom": 150, "magnetic_order": "ferromagnetic"}, "notes_on_the_results": {"notes": ["Spin–orbit coupling is added to the collinear state by second variation. In r²SCAN the spin moments within atomic spheres are Mn 3.56, Fe1 2.94, Fe2 2.95, Fe3 2.95, Fe4 2.93, Fe5 2.96 μB. The magnetic atoms are taken to be those of Mn, Fe1, Fe2, Fe3, Fe4 and Fe5.", "The easiest direction comes out as a. Spins along c cost 0.0021 meV per magnetic atom more, and along b, the hardest, 0.0519. The barrier between the first two is K = 0.027 MJ/m³, to within about 0.035 from the k-points and how they are summed. K is too near its error, so which direction is easier isn't settled.", "In meV per magnetic atom, the energy along c less that along a is made of −0.0017 from spin–orbit coupling in second variation with smearing, +0.0021 from removing the smearing and +0.0017 from the dipolar fields between the atoms (without a sample's shape). Half the change in each element's spin–orbit energy is Mn +0.0063, Fe −0.0076. That splits what two elements cause together equally between them, and would add up to the first part if second order were exact. The shares leave out what removing the smearing adds, so they are at best a rough guide to which element causes the anisotropy.", "Orbital moments are means over a site's atoms, projected on orthogonalised (Löwdin) atomic orbitals, in second variation, and positive where parallel to the atom's spin.", "The anisotropy field 2|K|/M would be 0.0246 T and the hardness 0.07, but no field, magnetic hardness or energy product is given as a value, since K's sign isn't settled.", "The elements' parts nearly cancel, so second variation may be far off a self-consistent result.", "The dipolar part is summed over the spin density of the run without spin–orbit coupling. It leaves out each atom's field on itself, taking an atom to be all the points that lie nearest to it. With touching spheres as the atoms, it would be +0.0020 meV per magnetic atom, in place of +0.0017.", "In its projected form, r²SCAN sees the spin density only along the direction that is being tested, so a tilt of the spins away from that direction has no exchange field.", "The finest k-mesh has 5,400 points. The directions' energies are summed on it by tetrahedra, which have no smearing but converge more slowly with the k-mesh. The density, the spin and orbital moments and the elements' shares have a Gaussian smearing of 0.1 eV. The PAW data and the cutoff, of 561 eV, are the defaults of the DFT code."]}, "run_times": {"this_property": ["r²SCAN single point (6 atoms, 675 k-points, spin-polarised): 73 s on 4 vCPUs (Intel Xeon).", "NumPy and SciPy, dipolar sum over the spin density: 5 s on 4 vCPUs (Intel Xeon).", "r²SCAN single point with force-theorem magnetic anisotropy, continued from the converged state (6 atoms, 675 k-points, 5,400-point k-mesh for the non-self-consistent bands, spin-polarised): 11 min on 4 vCPUs (Intel Xeon).", "Together these used 51 vCPU-minutes."]}}